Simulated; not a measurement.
{"formula": "BaWO4", "space_group": "I4_1/a", "property": "relaxed structure and ground state", "method": {"name": "RPBE", "program": "dft", "in_general": "The crystal is relaxed with density functional theory in a plane-wave PAW code, using RPBE, a GGA functional, with spin. DFT starts from a learned potential's guess (PET-MAD or PET-OMat) where that lies near the starting structure, and from the starting structure too where the guess goes far. A few collinear magnetic orders are tried wherever a moment survives, and the relaxation keeps the starting symmetry unless such an order lowers it. All this is at 0 K, for perfectly ordered crystals, without zero-point energy, spin–orbit coupling, a Hubbard U or long-range dispersion forces."}, "values": {"volume_Å3_per_atom": 18.29, "density_g_per_cm3": 5.83, "formation_energy_eV_per_atom": -2.577, "band_gap_eV": 4.76, "least_direct_gap_eV": 4.76, "magnetic_order": "none"}, "structure": {"origin_choice": 2, "cell": {"a": 5.773, "c": 13.174}, "sites": [["Ba", "4a", 0, 0.25, 0.125], ["W", "4b", 0, 0.25, 0.625], ["O", "16f", 0.1152, 0.0175, 0.7011]], "relaxed_in": "RPBE", "starting_structure": "a calculated one from the Materials Project", "before_relaxation": {"space_group": "I4_1/a", "origin_choice": 2, "cell": {"a": 5.667, "c": 12.739}, "sites": [["Ba", "4a", 0, 0.25, 0.125], ["W", "4b", 0, 0.25, 0.625], ["O", "16f", 0.1255, 0.0193, 0.7036]]}}, "notes_on_the_results": {"notes": ["Relaxed BaWO₄: space group I4_1/a, 12 atoms in the primitive cell, 18.29 Å³ per atom, 5.83 g/cm³", "Neighbours: Ba has 8 O (4 at 2.84 and 4 at 2.89 Å) [BaO₈ triangular dodecahedron]. W has 4 O at 1.80 Å [WO₄ tetrahedron]. O has 1 W at 1.80 Å and 2 Ba at 2.84 and 2.89 Å.", "Formation energy: −2.577 eV per atom, from bcc Ba (space group Im-3m), bcc W (space group Im-3m) and O₂ molecules.", "Magnetism: no moments survive from a start with parallel spins.", "Band gap (RPBE): 4.76 eV, direct, at Γ."]}, "run_times": {"this_calculation": ["RPBE single point, 2 runs (12 atoms): 4 s (200 k-points) and 7 s (4×4×4 k-mesh, spin-polarised) on 4 vCPUs (AMD EPYC).", "RPBE relaxation (12 atoms, 4×4×4 k-mesh, 6 steps): 49 s on 4 vCPUs (Intel Xeon).", "RPBE single point with band energies, 2 runs (12 atoms, 4×4×4 k-mesh): 2 s (bands at 3 k-points) and 6 s (bands at 62 k-points) on 4 vCPUs (AMD EPYC).", "Together these used 4.5 vCPU-minutes."]}}